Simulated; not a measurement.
{"formula": "Pa2U2Se7", "space_group": "Imm2", "property": "electric field gradients and quadrupole couplings", "method": {"name": "r²SCAN", "program": "dft", "known_error": "In our tests on 74 crystals, none a known magnet or with a U, 83 quadrupole couplings lay typically 10% from the measured ones, but small ones can be far off, and in four salts with nearly degenerate d orbitals Fe's Mössbauer splittings were mostly 1.6 to 3 times too large."}, "notes": ["The gradients are for atoms at rest. Vzz is the tensor's principal value of largest size. A site's number counts its element's sites in the structure's order.", "Spin–orbit coupling is left out, which can move the gradients at and beside Pa and U. In our tests it moved some heavy elements' by next to nothing, and Bi's in Bi₂Se₃ by over half.", "The remaining notes are on the crystal's structure and ground state.", "Few compounds of Pa have been made, so a missing competing phase is likelier than usual.", "A partly filled 5f shell has several states in r²SCAN, and a calculation can end in one that is up to 0.1 eV per atom above the lowest, with another gap and another ranking of the magnetic orders.", "The ground state's moments on protactinium and uranium are the spins alone, without the orbital moments that spin–orbit coupling brings. The real moments on protactinium and uranium, and their order, may be quite different, or they may vanish.", "r²SCAN puts the filled 5f levels of protactinium and uranium too high and the empty ones too low, which can close a gap.", "r²SCAN can give a metal moments that are too large, or that the real one lacks, and can choose the wrong order."], "caution": "Some of these results are doubtful; see the notes after them.", "values": {"sites": {"Pa": {"Vzz_1e21_V_per_m2": null}, "U1": {"Vzz_1e21_V_per_m2": null}, "U2": {"Vzz_1e21_V_per_m2": null}, "Se1": {"Vzz_1e21_V_per_m2": 6.83, "asymmetry": 0.62, "Vzz_axis": "along b"}, "Se2": {"Vzz_1e21_V_per_m2": -5.96, "asymmetry": 0.87}, "Se3": {"Vzz_1e21_V_per_m2": 4.34, "asymmetry": 0.24, "Vzz_axis": "at 47° to its shortest bond (to Pa)"}, "Se4": {"Vzz_1e21_V_per_m2": -4.09, "asymmetry": 0.14}}}, "structure": {"cell": {"a": 4.051, "b": 15.06, "c": 9.113}, "sites": [["Pa", "4d", 0, 0.243, 0], ["U", "2a", 0, 0, 0.2354], ["U", "2b", 0, 0.5, 0.191], ["Se", "2a", 0, 0, 0.9207], ["Se", "4d", 0, 0.1115, 0.514], ["Se", "4d", 0, 0.3166, 0.2998], ["Se", "4d", 0, 0.3575, 0.6859]], "relaxed_in": "r²SCAN", "starting_structure": "a calculated one from the Open Quantum Materials Database"}, "ground_state": {"method": "r²SCAN", "program": "dft", "energy_above_hull_meV_per_atom": 14, "magnetic_order": "antiferromagnetic"}, "notes_on_the_results": {"notes": ["In 10²¹ V/m², Vzz comes out as +27.5 (asymmetry 0.91) at Pa, +16.7 (asymmetry 0.27) at U1 and +10.3 (asymmetry 0.59) at U2. That isn't given as a value, since the f shell may be partly filled, and this calculation can't be relied on for which of its orbitals are filled.", "By Löwdin's projections, Se1's p orbital along the axis of Vzz holds 1.50 electrons, and the two across it 1.50 each on average; Se2's p orbital along the axis of Vzz holds 1.54 electrons, and the two across it 1.47 each on average; Se3's p orbital along the axis of Vzz holds 1.43 electrons, and the two across it 1.49 each on average. These counts move charge from anions to cations, so they compare only between sites with like neighbours, and to about 0.03 electron. In our tests an imbalance of under 0.2 electron followed the gradient poorly.", "The gradients are those of the magnetic state, whose order, uneven filling of the orbitals or slight distortion can give a site a gradient or an asymmetry that the structure's symmetry forbids. Where it makes a site's atoms differ, the largest is given. Vzz runs from +3.98 to +4.34 at Se3 and from −4.09 to −3.94 at Se4.", "Where the asymmetry is near 1, Vzz's sign and axis say little.", "The remaining notes are on the crystal's structure and ground state.", "Spin–orbit coupling takes the ground state's density of states at the Fermi level from 0.23 to 0.30 per eV per atom."]}, "run_times": {"this_property": ["r²SCAN single point with electric field gradients, 2 runs (22 atoms, spin-polarised): 42 min (225 k-points) and 74 min (400 k-points) on 16 vCPUs (Intel Xeon).", "r²SCAN single point (22 atoms, 288 k-points, spin-polarised): 15 min on 16 vCPUs (AMD EPYC).", "Together these used 35 vCPU-hours."]}}